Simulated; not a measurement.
{"formula": "MgMnRhCu", "space_group": "I-4m2", "property": "magnetocrystalline anisotropy and orbital moments", "method": {"name": "r²SCAN with spin–orbit coupling, in the projected form, by second variation, summed by tetrahedra", "program": "dft", "known_error": "On 20 ferromagnetic metals in our tests, given their measured structures and orders, it had the measured easy direction for 16 and the anisotropy constant within a factor of two for 10, but another order can reverse its sign. r²SCAN has no unique form for spins that can tilt. On 60 random magnets with small cells, in the DFT code but with smearing, older PAW data and coarser k-meshes, the spin–orbit part in its multicollinear form, which we trust less, differed from the projected form's by a median of 21%, and had the other sign for 6. In the projected form, second variation came within 10% of self-consistent runs for 56 of the 58 of those that had both."}, "notes": ["The remaining notes are on the crystal's structure and ground state.", "r²SCAN can give a metal moments that are too large, or that the real one lacks, and can choose the wrong order."], "caution": "The crystal's structure or ground state is in some doubt; see the notes after the results.", "structure": {"cell": {"a": 4.079, "c": 6.776}, "sites": [["Mg", "2a", 0, 0, 0], ["Mn", "2b", 0, 0, 0.5], ["Rh", "2c", 0, 0.5, 0.25], ["Cu", "2d", 0, 0.5, 0.75]], "relaxed_in": "r²SCAN", "starting_structure": "a calculated one from the Alexandria database"}, "values": {"anisotropy_constant_MJ_per_m3": -0.0097, "anisotropy_energy_meV_per_magnetic_atom": -0.0034, "easy_plane_at_right_angles_to": "c", "direction_is_clear_of_the_k_point_error": false, "orbital_moments_μB": {"spins along c": {"Mn": 0.017}, "spins along a": {"Mn": 0.017}}}, "ground_state": {"method": "r²SCAN", "program": "dft", "energy_above_hull_meV_per_atom": 39, "magnetic_order": "antiferromagnetic"}, "notes_on_the_results": {"notes": ["In the calculated order, spins are parallel out to 4.08 Å, and opposed in all of the Mn–Mn pairs at 4.45 Å and in none at 5.77 Å. The real crystal's pattern can be another.", "Spin–orbit coupling is added to the collinear state by second variation. In r²SCAN the spin moments within atomic spheres are Mg ±0.04, Mn ±3.93 μB.", "The spins come out lying in the plane at right angles to c. Along c they cost 0.0034 meV per magnetic atom more, so K = −0.0097 MJ/m³, to within about 0.0169 from the k-points and how they are summed. K is too near its error, so which direction is easier isn't settled.", "In meV per magnetic atom, the energy along a less that along c is made of +0.056 from spin–orbit coupling in second variation with smearing, −0.002 from removing the smearing and −0.058 from the dipolar fields between the atoms (without a sample's shape). Half the change in each element's spin–orbit energy is Mg −0.002, Mn −0.053, Rh +0.109, Cu +0.002. That splits what two elements cause together equally between them, and would add up to the first part if second order were exact.", "Orbital moments are means over a site's atoms, projected on orthogonalised (Löwdin) atomic orbitals, in second variation, and positive where parallel to the atom's spin.", "The dipolar part is summed over the spin density of the run without spin–orbit coupling. It leaves out each atom's field on itself, taking an atom to be all the points that lie nearest to it.", "In its projected form, r²SCAN sees the spin density only along the direction that is being tested, so a tilt of the spins away from that direction has no exchange field.", "The finest k-mesh has 3,456 points. The directions' energies are summed on it by tetrahedra, which have no smearing but converge more slowly with the k-mesh. The density, the spin and orbital moments and the elements' shares have a Gaussian smearing of 0.1 eV. The PAW data and the cutoff, of 528 eV, are the defaults of the DFT code.", "The anisotropy is for 0 K, and includes the dipolar energy. We haven't tested the orbital moments against measurements. The anisotropy belongs to the distorted crystal, and can be quite different in space group F-43m, with which the relaxation began.", "The remaining notes are on the crystal's structure and ground state.", "The crystal's relaxation began in space group F-43m with 4 atoms in the primitive cell, and didn't keep that symmetry.", "Against the structure on which the magnetic orders were first compared, the lowest one's relaxation strains the crystal by up to 10.5%."]}, "run_times": {"this_property": ["r²SCAN single point (8 atoms, 432 k-points, spin-polarised): 27 s on 4 vCPUs (Intel Xeon).", "NumPy and SciPy, dipolar sum over the spin density: 3 s on 4 vCPUs (Intel Xeon).", "r²SCAN single point with force-theorem magnetic anisotropy, continued from the converged state (8 atoms, 432 k-points, 3,456-point k-mesh for the non-self-consistent bands, spin-polarised): 3.6 min on 4 vCPUs (Intel Xeon).", "Together these used 16 vCPU-minutes."]}}